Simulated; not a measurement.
{"formula": "Ba6Si2HBr3", "space_group": "C2/m", "property": "spin–orbit splittings at the band edges", "method": {"name": "r²SCAN with spin–orbit coupling", "program": "dft", "known_error": "In our tests on 11 semiconductors with no atom heavier than tellurium, r²SCAN's split-off energies were typically 5% under the measured ones (in Carrier and Wei, arXiv:cond-mat/0403409), while its gaps are usually too narrow, and its spin splittings have had only one test against measurement (Sakano et al., arXiv:1205.3005)."}, "notes": ["The bands, and so the gap, were made self-consistent with spin–orbit coupling, with no atom moved.", "The crystal has an inversion, which with time reversal keeps every level twofold, so no band's spins are split.", "Coordinates of k are in the reciprocal axes of the conventional cell."], "caution": "The crystal's structure or ground state is in some doubt; see the notes after the results.", "structure": {"cell": {"a": 8.115, "b": 14.056, "c": 8.329, "beta": 108.82}, "sites": [["Ba", "4i", 0.2635, 0, 0.781], ["Ba", "8j", 0.2427, 0.1687, 0.2223], ["Si", "4g", 0, 0.3329, 0], ["H", "2a", 0, 0, 0], ["Br", "2d", 0, 0.5, 0.5], ["Br", "4h", 0, 0.1645, 0.5]], "relaxed_in": "r²SCAN+rVV10", "starting_structure": "a calculated one from the Alexandria database"}, "values": {"r²SCAN_gap_without_the_coupling_eV": 0.2, "r²SCAN_gap_with_the_coupling_eV": 0.2, "valence_top_at": "near k = (0.67, 0, −0.37)", "conduction_bottom_at": "zone-boundary point k = (0, 1, 0)", "valence_spin_splitting_meV": 0, "valence_spin_splitting_coefficient_α_eV_Å": 0, "conduction_spin_splitting_meV": 0, "conduction_spin_splitting_coefficient_α_eV_Å": 0}, "ground_state": {"method": "r²SCAN+rVV10", "program": "dft", "energy_above_hull_meV_per_atom": 74, "magnetic_order": "none"}, "notes_on_the_results": {"notes": ["Without the coupling, neither edge is a threefold level that lies clear of the other bands, so no split-off energy is given.", "The remaining notes are on the crystal's structure and ground state.", "In r²SCAN+rVV10, a gap as narrow as this crystal's is often half the real one, or less."]}, "run_times": {"this_property": ["r²SCAN single point, 2 runs (12 atoms): 5 s (3×3×3 k-mesh) and 14 s (100 k-points) on 4 vCPUs (AMD EPYC).", "r²SCAN single point with band energies, 2 runs (12 atoms, 63 k-points): 5 s (bands at 38 k-points) and 20 s (bands at 86 k-points) on 16 vCPUs.", "r²SCAN+SOC single point with band energies (12 atoms, 32 k-points, with a search for the band edges over many further k-points): 10 s on 16 vCPUs (AMD EPYC).", "Together these used 11 vCPU-minutes."]}}